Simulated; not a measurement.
{"formula": "Sr2MnO4", "space_group": "P2_1/c", "property": "Bader charges", "method": {"name": "r²SCAN+U (U = 1.7 eV on Mn), with Bader's analysis of the density", "program": "our DFT code", "known_error": "In our tests on over 100 crystals, our DFT code's and VASP's mean charges of an element differed by 0.01 e in the median, and by about 0.3 e at most, in perchlorates, where our DFT code's match a calculation with all the electrons."}, "notes": ["Sites are numbered by element in the order of the structure's list, and are given only where an element's atoms differ by 0.05 e or more.", "A Bader charge is not an oxidation state: in a salt it's usually smaller, and in an alloy it also counts how the atoms share the space.", "Our own script averages the atoms' charges, and gives any maximum of the density on a bond between two like atoms of a non-metal or metalloid to those atoms.", "The remaining notes are on the crystal's structure and ground state.", "In our tests on oxides, the gap in r²SCAN with a U missed measured ones by 0.5 eV on average, and was about as often too wide as too narrow.", "r²SCAN+U can choose the wrong magnetic order, or give one to a crystal that really has none."], "caution": "The crystal's structure or ground state is in some doubt; see the notes after the results.", "values": {"mean_charges_e": {"Sr": 1.62, "Mn": 1.8, "O": -1.26}, "charges_of_unlike_sites_e": {"O1": -1.23, "O2": -1.31, "O3": -1.24, "O4": -1.26}, "mean_basin_volumes_Å3": {"Sr": 16.7, "Mn": 8.6, "O": 15.4}}, "structure": {"cell": {"a": 5.735, "b": 7.336, "c": 10.97, "beta": 116}, "sites": [["Sr", "4e", 0.0174, 0.0116, 0.3027], ["Sr", "4e", 0.298, 0.6469, 0.5729], ["Mn", "4e", 0.3487, 0.2153, 0.5813], ["O", "4e", 0.1392, 0.1702, 0.1336], ["O", "4e", 0.2539, 0.1565, 0.9247], ["O", "4e", 0.2941, 0.521, 0.0741], ["O", "4e", 0.3186, 0.7675, 0.3051]], "relaxed_in": "r²SCAN+U (U = 1.7 eV on Mn)", "starting_structure": "a guess, made by putting other elements into a known structure and scaling its cell"}, "ground_state": {"method": "r²SCAN+U", "program": "our DFT code", "energy_above_hull_meV_per_atom": 163, "magnetic_order": "antiferromagnetic"}, "notes_on_the_results": {"notes": ["The remaining notes are on the crystal's structure and ground state.", "The crystal's relaxation moved far from the starting structure.", "The crystal lies 163 meV per atom above another structure of this formula, a measured one (COD 1008125) in space group I4/mmm."]}, "run_times": {"this_property": ["Our DFT code, r²SCAN+U single point with Bader charges (28 atoms, 90 k-points, spin-polarised): 82 s on 16 vCPUs (AMD EPYC)."]}}